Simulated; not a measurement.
{"material": "amorphous SiO₂/largely crystalline HfO₂ with an oxide layer of 50% Gd and 50% La, at 10.9×10¹⁴ cations/cm²", "family": "thinner and thicker dipole layers between amorphous silica and largely crystalline hafnia", "design": {"dopant": "Gd", "codopant": "La", "share": 50, "cations": 12}, "added_cations_1e14_per_cm2": {"Gd": 5.44, "La": 5.44}, "method": "Learned potentials made this structure. NEP89 quenched the two films, and PET-MAD relaxed them, and then, with every mass set to 25 u, melted the middle of the stack at 5000 K, held it at 3200 K for 4.5 ps, cooled it to 1400 K in 9 ps and then to 100 K, and relaxed it. r²SCAN in VASP at 420 eV (PAW, Γ point, dipole correction) then relaxed it for up to 12 steps, towards 0.12 eV/Å. Atoms tagged 0 stayed where the potentials put them, and those tagged 2 moved as one body. A threshold shift is the vacuum step of a blank, which is the same stack with a layer of HfO₂, less this stack's. The learned potential is poor for open 4f shells, so it melted Y in place of Gd, and only the DFT relaxation tells the two apart. There Gd is trivalent, with its 4f electrons held in the core, so their levels are left out of the gap. Our DFT code has no PAW file of Eu, Gd or Yb with 4f in the core, so VASP calculated these cells. The undoped ones are our DFT code's. The blank's layer has as many cations as this one. What HSE06 adds to the blank is taken from a blank with eight. No cell was tested for whether bonds still join the silica to the hafnia.", "check_against_measurements": "At this dose the method failed its check. With La, Al and Y, mean shifts from the blank were 0.37 V off, where predicting no shift gives 0.29, though the three came out in the measured order. From the stack with no layer, which wasn't the check's zero, they were 0.20 V off. The measured values were interpolated or scaled from other doses, and the other elements and quantities are unchecked at this one. Measured with Gd alone, in other stacks: about −0.35 V from a cap of unknown dose, though +0.11 V without the gate's silicon overlayer (Caraveo-Frescas et al., Applied Physics Letters, 2012). Measured with La alone, in other stacks: −55 mV for each 10¹⁴/cm² (Suarez-Segovia et al., IEEE Electron Device Letters), and −0.35 V from a cap of unknown dose (Sato et al., VLSI Symposium 2008).", "limits": "There is no silicon channel, gate metal or fixed charge, and the layer was put at the interface by hand. The potentials have no explicit long-range electrostatics. PET-MAD's energies favour large dipoles more than r²SCAN's do, so it probably exaggerates differences between layers. The slab's free faces can set its gap. The melt's height is fixed by an assumed volume for each oxide, which the added thickness mostly repeats.", "note": "This is one small glass. Its step scatters from glass to glass by 0.6 to 1.2 V, depending on the layer, so only the mean of many is a prediction. A state's shares are of its weight inside VASP's PAW spheres, and another division would give other shares.", "zero_of_the_shifts": "The blank only adds HfO₂ to HfO₂, which should shift nothing, yet its vacuum step lies 0.41 ± 0.05 V from that of the stack with no layer, for an unknown cause. So the zero of these shifts is unsure by about that much, and those from the blank were mostly more negative than the measured ones.", "threshold_shift_of_all_cells_V": {"mean": -0.717, "standard_error": 0.077, "cells": 127, "mean_from_the_stack_with_no_layer": -0.307}, "r2SCAN": {"vacuum_step_hafnia_less_silica_eV": -1.535, "slab_gap_eV": 4.404, "highest_filled_state_shares": {"O": 0.86, "Si": 0.0, "Hf": 0.05, "La": 0.06, "Gd": 0.02}, "lowest_empty_state_shares": {"O": 0.14, "Si": 0.0, "Hf": 0.84, "La": 0.01, "Gd": 0.0}, "threshold_shift_V": -0.456, "largest_force_left_eV_per_angstrom": 0.237, "dopants": {"Gd": {"effective_coordination_number": 4.51, "oxygen_bond_angstrom": 2.235, "share_of_its_oxygens_on_Si": 0.61, "share_of_its_oxygens_on_Hf": 0.26}, "La": {"effective_coordination_number": 6.04, "oxygen_bond_angstrom": 2.462, "share_of_its_oxygens_on_Si": 0.32, "share_of_its_oxygens_on_Hf": 0.56}}, "Si_O_Si_bridges": 39, "oxygens_on_one_Si": 18, "O_O_bonds": 0}, "structure_from_the_learned_potentials": {"cell_angstrom": [10.5, 10.5, 32.0], "elements": "O O Si O Si Si Si O O O O Si O O O O O O O Si O Si O Si O Si Si O O Si O Si O O O O O Si O O Si O Si Si O O Si O O O O Si Si O O O Si O Si O O O O O O O O Si O Si Si O Hf O O Hf O Hf O O Hf O Hf O O O O O Hf Hf O O Hf O O O O Hf O O Hf O O O O O O O Hf Hf O O O O Hf O Hf O Hf Hf O O Hf Hf Hf O O Hf O O Hf O Hf O O O O Hf O Hf O O O O La O Gd O Gd O La O O O O O Gd La O O O O Gd La O Gd La O O O O O Gd La", "tags": "011100011011011010010101011011011011110001000101111110110001100010011101221111111222212112211211212112111122122121222221122211212222211122112121111111111111111111111111111111", "positions_angstrom": [[1.367, 3.552, 9.444], [9.587, 7.612, 11.89], [6.821, 4.935, 10.021], [3.552, 4.608, 16.402], [2.68, 0.043, 7.649], [1.785, 3.06, 7.948], [7.221, 2.867, 6.333], [2.905, 1.398, 12.512], [8.783, 9.088, 13.978], [1.906, 1.447, 7.881], [1.245, 9.554, 12.172], [2.426, 8.514, 12.389], [5.672, 4.278, 9.036], [5.632, 6.263, 16.599], [4.838, 8.646, 18.589], [3.459, 10.0, 8.995], [1.76, 7.041, 12.407], [0.466, 3.497, 7.023], [2.461, 7.602, 8.975], [1.324, 1.854, 12.385], [6.526, 1.433, 5.932], [0.212, 6.453, 12.186], [8.234, 2.994, 7.685], [7.628, 10.146, 10.933], [9.153, 5.465, 6.955], [2.505, 8.435, 15.253], [8.325, 10.269, 17.149], [6.089, 9.77, 7.166], [7.798, 2.587, 13.37], [4.101, 2.044, 13.404], [8.081, 5.749, 9.273], [0.291, 10.195, 11.009], [0.359, 1.41, 13.606], [5.876, 3.805, 6.546], [7.652, 6.81, 13.578], [9.203, 10.358, 11.327], [6.112, 5.959, 11.017], [1.573, 4.364, 10.816], [10.291, 7.312, 8.268], [7.688, 7.738, 7.743], [4.943, 3.433, 7.856], [2.82, 9.633, 16.323], [8.811, 6.591, 8.076], [9.366, 3.856, 6.803], [3.839, 0.305, 6.501], [3.63, 8.358, 11.197], [5.399, 0.698, 6.898], [3.231, 3.159, 14.264], [7.335, 3.683, 11.013], [4.572, 5.732, 14.172], [3.06, 4.908, 10.953], [4.345, 5.938, 15.726], [6.818, 2.518, 12.05], [5.242, 8.067, 8.956], [6.906, 1.018, 11.395], [0.414, 5.53, 10.872], [3.756, 8.474, 9.527], [8.5, 3.417, 5.413], [6.584, 8.789, 8.333], [1.213, 3.436, 12.107], [3.211, 7.142, 16.011], [1.533, 9.385, 7.352], [3.312, 3.668, 7.646], [7.314, 9.8, 9.382], [4.84, 1.016, 14.374], [0.505, 9.265, 9.745], [5.182, 1.82, 8.088], [8.272, 8.064, 12.804], [5.248, 2.805, 12.471], [2.753, 3.283, 15.789], [1.046, 8.33, 8.531], [7.202, 8.873, 11.854], [8.421, 9.625, 25.052], [4.923, 0.56, 26.58], [6.949, 1.266, 20.845], [1.293, 0.042, 20.781], [1.369, 9.369, 22.859], [7.314, 2.298, 19.065], [10.035, 9.231, 20.964], [1.364, 4.056, 22.894], [10.185, 2.695, 22.388], [10.168, 5.493, 24.771], [1.416, 4.374, 25.056], [3.171, 0.237, 24.768], [3.169, 5.484, 24.762], [4.95, 9.336, 22.793], [10.171, 0.242, 24.76], [7.048, 3.77, 20.621], [1.402, 5.317, 21.157], [6.67, 6.96, 26.153], [1.418, 0.559, 26.581], [5.496, 1.832, 18.457], [3.19, 2.685, 22.549], [1.416, 3.001, 26.531], [1.236, 3.286, 16.34], [3.115, 6.647, 20.87], [4.915, 3.002, 26.534], [8.453, 5.412, 21.063], [3.168, 2.958, 24.574], [6.555, 6.43, 20.959], [6.73, 2.7, 22.409], [8.418, 5.812, 26.587], [2.948, 9.272, 20.798], [1.585, 1.547, 22.268], [1.443, 6.786, 22.709], [7.012, 9.093, 20.812], [10.169, 8.215, 24.574], [6.669, 8.214, 24.57], [6.638, 7.941, 22.463], [10.17, 6.963, 26.159], [4.92, 5.811, 26.576], [4.808, 1.667, 22.113], [10.171, 2.966, 24.573], [8.379, 4.1, 22.852], [3.171, 6.957, 26.149], [3.17, 8.21, 24.566], [10.171, 1.709, 26.154], [6.671, 0.241, 24.763], [6.671, 1.707, 26.158], [4.791, 5.464, 21.279], [10.034, 1.273, 20.834], [8.421, 0.559, 26.58], [1.42, 9.624, 25.052], [3.17, 1.707, 26.159], [10.249, 7.906, 22.519], [5.077, 4.112, 22.865], [8.419, 8.254, 26.526], [3.123, 8.071, 22.46], [4.919, 8.252, 26.524], [8.422, 3.001, 26.528], [4.919, 4.369, 25.056], [6.671, 5.488, 24.764], [8.42, 4.376, 25.058], [0.277, 7.094, 17.523], [4.83, 6.865, 22.733], [8.399, 9.326, 22.993], [1.422, 8.253, 26.525], [4.921, 9.623, 25.052], [3.2, 3.999, 21.038], [8.467, 0.05, 21.398], [1.422, 5.812, 26.582], [8.449, 1.559, 22.815], [6.665, 2.962, 24.577], [10.141, 4.09, 20.892], [5.003, 10.373, 20.407], [10.244, 5.682, 13.502], [8.359, 4.848, 13.992], [4.846, 5.36, 19.216], [8.947, 0.728, 14.283], [8.96, 5.472, 15.89], [4.978, 0.305, 16.474], [2.328, 1.28, 19.483], [3.346, 2.018, 16.671], [0.834, 1.195, 10.952], [8.465, 6.826, 22.55], [9.735, 0.117, 16.374], [9.671, 8.047, 19.051], [2.679, 7.64, 18.604], [8.184, 0.386, 18.656], [1.722, 5.125, 19.123], [10.322, 6.642, 20.776], [3.258, 8.674, 13.776], [4.337, 6.065, 12.089], [3.519, 3.494, 18.728], [8.252, 8.625, 17.332], [6.31, 6.894, 18.513], [10.174, 4.726, 17.71], [8.386, 6.143, 19.104], [1.02, 9.474, 18.882], [0.966, 8.277, 14.971], [7.276, 0.366, 16.071], [8.542, 3.152, 17.893], [9.584, 7.546, 15.619], [1.305, 0.722, 17.323]]}, "structure_after_r2SCAN": {"cell_angstrom": [10.5, 10.5, 32.0], "elements": "O O Si O Si Si Si O O O O Si O O O O O O O Si O Si O Si O Si Si O O Si O Si O O O O O Si O O Si O Si Si O O Si O O O O Si Si O O O Si O Si O O O O O O O O Si O Si Si O Hf O O Hf O Hf O O Hf O Hf O O O O O Hf Hf O O Hf O O O O Hf O O Hf O O O O O O O Hf Hf O O O O Hf O Hf O Hf Hf O O Hf Hf Hf O O Hf O O Hf O Hf O O O O Hf O Hf O O O O La O Gd O Gd O La O O O O O Gd La O O O O Gd La O Gd La O O O O O Gd La", "tags": "011100011011011010010101011011011011110001000101111110110001100010011101221111111222212112211211212112111122122121222221122211212222211122112121111111111111111111111111111111", "positions_angstrom": [[1.367, 3.552, 9.444], [9.615, 7.6, 11.845], [6.853, 4.906, 10.005], [3.81, 4.618, 16.319], [2.68, 0.043, 7.649], [1.785, 3.06, 7.948], [7.221, 2.867, 6.333], [3.071, 1.363, 12.45], [8.949, 9.142, 13.907], [1.906, 1.447, 7.881], [1.286, 9.551, 12.174], [2.462, 8.502, 12.379], [5.672, 4.278, 9.036], [5.947, 6.227, 16.484], [5.162, 8.709, 18.459], [3.459, 10.0, 8.995], [1.779, 7.035, 12.422], [0.466, 3.497, 7.023], [2.461, 7.602, 8.975], [1.497, 1.85, 12.348], [6.526, 1.433, 5.932], [0.228, 6.446, 12.207], [8.234, 2.994, 7.685], [7.684, 10.166, 10.916], [9.153, 5.465, 6.955], [2.772, 8.437, 15.19], [8.587, 10.26, 17.11], [6.089, 9.77, 7.166], [7.906, 2.643, 13.34], [4.264, 2.041, 13.326], [8.081, 5.749, 9.273], [0.357, 10.216, 11.0], [0.559, 1.417, 13.59], [5.876, 3.805, 6.546], [7.699, 6.916, 13.625], [9.266, 10.407, 11.298], [6.173, 5.911, 11.038], [1.647, 4.384, 10.793], [10.291, 7.312, 8.268], [7.688, 7.738, 7.743], [4.943, 3.433, 7.856], [3.102, 9.636, 16.25], [8.811, 6.591, 8.076], [9.366, 3.856, 6.803], [3.839, 0.305, 6.501], [3.64, 8.357, 11.171], [5.399, 0.698, 6.898], [3.396, 3.161, 14.181], [7.438, 3.65, 10.918], [4.914, 5.626, 14.108], [3.114, 4.996, 10.849], [4.636, 5.915, 15.641], [6.94, 2.549, 12.011], [5.242, 8.067, 8.956], [6.989, 1.038, 11.394], [0.437, 5.491, 10.923], [3.756, 8.474, 9.527], [8.5, 3.417, 5.413], [6.584, 8.789, 8.333], [1.416, 3.436, 12.098], [3.527, 7.144, 15.898], [1.533, 9.385, 7.352], [3.312, 3.668, 7.646], [7.314, 9.8, 9.382], [5.032, 1.032, 14.297], [0.505, 9.265, 9.745], [5.182, 1.82, 8.088], [8.346, 8.111, 12.786], [5.368, 2.839, 12.4], [2.987, 3.304, 15.72], [1.046, 8.33, 8.531], [7.262, 8.906, 11.85], [8.751, 9.675, 24.916], [5.253, 0.61, 26.443], [7.268, 1.29, 20.75], [1.626, 0.114, 20.65], [1.711, 9.418, 22.754], [7.664, 2.306, 18.978], [10.388, 9.303, 20.872], [1.692, 4.104, 22.774], [10.512, 2.745, 22.261], [10.498, 5.543, 24.634], [1.746, 4.424, 24.92], [3.501, 0.287, 24.631], [3.499, 5.534, 24.625], [5.297, 9.387, 22.643], [10.501, 0.292, 24.623], [7.43, 3.775, 20.499], [1.734, 5.376, 21.047], [7.001, 7.01, 26.016], [1.749, 0.609, 26.444], [5.835, 1.861, 18.37], [3.512, 2.737, 22.428], [1.746, 3.051, 26.394], [1.477, 3.312, 16.273], [3.44, 6.719, 20.759], [5.246, 3.052, 26.398], [8.789, 5.452, 20.979], [3.498, 3.008, 24.438], [6.896, 6.427, 20.906], [7.053, 2.737, 22.284], [8.748, 5.863, 26.45], [3.268, 9.346, 20.677], [1.912, 1.611, 22.13], [1.783, 6.839, 22.596], [7.39, 9.082, 20.671], [10.499, 8.266, 24.437], [7.0, 8.264, 24.433], [6.98, 7.972, 22.343], [10.5, 7.013, 26.022], [5.25, 5.861, 26.439], [5.124, 1.728, 21.986], [10.501, 3.016, 24.436], [8.71, 4.152, 22.736], [3.501, 7.008, 26.012], [3.5, 8.26, 24.429], [10.502, 1.759, 26.018], [7.002, 0.291, 24.626], [7.001, 1.757, 26.021], [5.1, 5.525, 21.178], [10.354, 1.334, 20.717], [8.751, 0.609, 26.444], [1.75, 9.674, 24.915], [3.5, 1.757, 26.022], [10.595, 7.962, 22.4], [5.414, 4.162, 22.74], [8.75, 8.304, 26.389], [3.452, 8.133, 22.337], [5.249, 8.302, 26.387], [8.752, 3.051, 26.391], [5.25, 4.419, 24.919], [7.001, 5.539, 24.628], [8.75, 4.426, 24.921], [0.566, 7.151, 17.431], [5.149, 6.928, 22.621], [8.724, 9.384, 22.866], [1.752, 8.303, 26.388], [5.251, 9.673, 24.915], [3.522, 4.068, 20.937], [8.803, 0.096, 21.276], [1.752, 5.862, 26.445], [8.776, 1.617, 22.684], [6.995, 3.012, 24.44], [10.481, 4.147, 20.778], [5.358, 10.394, 20.288], [10.218, 5.764, 13.565], [8.26, 4.93, 14.144], [5.193, 5.398, 19.134], [9.107, 0.788, 14.225], [9.066, 5.546, 15.977], [5.245, 0.34, 16.4], [2.618, 1.364, 19.352], [3.61, 2.05, 16.593], [0.958, 1.194, 10.933], [8.816, 6.887, 22.437], [9.993, 0.044, 16.311], [9.946, 8.108, 18.963], [2.977, 7.713, 18.503], [8.518, 0.356, 18.633], [2.056, 5.193, 19.021], [10.665, 6.705, 20.674], [3.44, 8.637, 13.676], [4.393, 6.106, 12.078], [3.855, 3.527, 18.642], [8.437, 8.62, 17.265], [6.652, 6.948, 18.378], [10.473, 4.778, 17.659], [8.722, 6.146, 19.03], [1.326, 9.548, 18.783], [1.232, 8.277, 14.933], [7.537, 0.427, 16.073], [8.958, 3.058, 17.813], [9.805, 7.579, 15.523], [1.55, 0.771, 17.216]]}, "run_times": ["melt and quench of 2 cells with the learned potential PET-MAD, 64 runs (174 atoms): 2,532 to 4,941 s each on 4 vCPUs (AMD EPYC, Intel Xeon).", "r²SCAN relaxation in VASP, 127 runs (174 atoms): 2,236 to 8,205 s each on 16 vCPUs (AMD EPYC, Intel Xeon).", "HSE06 single point in VASP, 4 runs (174 atoms): 1,864 to 2,504 s each on 16 vCPUs (AMD EPYC, Intel Xeon)."]}